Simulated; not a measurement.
{"formula": "K2FeCl5·H2O", "space_group": "Pnma", "property": "a calculation that gave no result", "of": {"calculation": "magnetocrystalline anisotropy", "settings": {"functional": "r2SCAN", "self-consistent": false}}, "method": {"name": "magnetocrystalline anisotropy, for the crystal as relaxed in r²SCAN+U (U = 2.5 eV on Fe)", "program": "dft"}, "notes": ["The remaining notes are on the crystal's structure and ground state.", "In our tests on five chlorides and bromides, the gap in r²SCAN with a U was up to 1.5 eV too narrow.", "r²SCAN+U can choose the wrong magnetic order, or give one to a crystal that really has none."], "structure": {"cell": {"a": 13.613, "b": 9.428, "c": 7.325}, "sites": [["K", "8d", 0.1497, 0.0022, 0.1304], ["Fe", "4c", 0.3906, 0.25, 0.1947], ["O", "4c", 0.0167, 0.25, 0.4608], ["H", "8d", 0.0371, 0.1664, 0.5301], ["Cl", "4c", 0.2495, 0.25, 0.3797], ["Cl", "4c", 0.2923, 0.25, 0.9232], ["Cl", "4c", 0.4924, 0.25, 0.4654], ["Cl", "8d", 0.1008, 0.4973, 0.6912]], "relaxed_in": "r²SCAN+U (U = 2.5 eV on Fe)", "starting_structure": "a measured one from the Crystallography Open Database"}, "ground_state": {"method": "r²SCAN+U", "program": "dft", "energy_above_hull_meV_per_atom": 0, "magnetic_order": "antiferromagnetic"}, "notes_on_the_results": {"notes": ["The anisotropy is not settled, since the spins' response to spin–orbit coupling comes out unstable. An unstable response may be the method's fault, or the calculated collinear order may be no minimum."]}, "run_times": {"this_calculation": ["r²SCAN single point with force-theorem magnetic anisotropy, stopped by an error, 3 runs (44 atoms, 18 k-points, spin-polarised): 7.3 to 9.8 min each on 16 vCPUs (AMD EPYC), summing to 25 min."]}}